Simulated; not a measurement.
{"formula": "Y2GaS", "space_group": "Cmcm", "property": "plasma frequency and Fermi velocity", "method": {"name": "r²SCAN", "program": "The DFT code and BoltzTraP2 26.3.1", "known_error": "In our tests on 28 metals, its plasma frequencies missed the measured ones by 13% in the median and were mostly too high, most of all in the magnets Fe and FeSn, at 1.7 and 2.6 times the measured."}, "notes": ["BoltzTraP2 interpolated the bands from 495 irreducible k-points. The sums over the Fermi surface are at 300 K, without spin–orbit coupling. The plasma frequency is Drude's, unscreened. All electrons are taken to have one mean free path λ, which isn't calculated. Correlations that make electrons heavier are left out."], "structure": {"cell": {"a": 4.127, "b": 21.876, "c": 3.984}, "sites": [["Y", "4c", 0, 0.0685, 0.25], ["Y", "4c", 0, 0.3174, 0.25], ["Ga", "4c", 0, 0.4614, 0.25], ["S", "4c", 0, 0.1925, 0.25]], "relaxed_in": "r²SCAN", "starting_structure": "a calculated one from the Alexandria database"}, "values": {"plasma_frequency_eV": 3.23, "rms_fermi_velocity_1e5_m_per_s": 4.85, "resistivity_times_mean_free_path_1e-16_ohm_m2": 23.8, "lowest_plasma_frequency_eV": 2.63, "highest_plasma_frequency_eV": 4.08, "resistivity_times_mean_free_path_along_best_axis_1e-16_ohm_m2": 15.4, "resistivity_times_mean_free_path_along_worst_axis_1e-16_ohm_m2": 35.1}, "ground_state": {"method": "r²SCAN", "program": "dft", "energy_above_hull_meV_per_atom": 4, "magnetic_order": "none"}, "notes_on_the_results": {"notes": ["The plasma frequency is 4.08 eV along c, 2.78 along b and 2.63 along a, with a root mean square of 3.23. On their own k-mesh, these sums have 0.38 states per eV and atom at the Fermi level.", "The resistivity times λ is 15.4 × 10⁻¹⁶ Ω m² along c, 30.7 along b and 35.1 along a, with a harmonic mean of 23.8."]}, "run_times": {"this_property": ["r²SCAN single point with band energies (8 atoms, 240 k-points, bands at 96 k-points): 17 s on 4 vCPUs (AMD EPYC).", "r²SCAN single point with band energies, 4 runs (8 atoms, 240 k-points): from 11 s (bands at 495 k-points) to 18 s (bands at 212 k-points) on 16 vCPUs (AMD EPYC), summing to 55 s.", "BoltzTraP2, band interpolation and Boltzmann transport, 3 runs (8 atoms, 6 bands): from 3 s (96 irreducible k-points) to 4 s (495 irreducible k-points) on 4 vCPUs (Intel Xeon), summing to 10 s.", "Together these used 16 vCPU-minutes."]}}